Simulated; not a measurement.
{"formula": "La2Pt3InGa4", "space_group": "P-4m2", "property": "Bader charges", "method": {"name": "r²SCAN, with Bader's analysis of the density", "program": "our DFT code", "known_error": "In our tests on over 100 crystals, our DFT code's and VASP's mean charges of an element differed by 0.01 e in the median, and by about 0.3 e at most, in perchlorates, where our DFT code's match a calculation with all the electrons."}, "notes": ["Sites are numbered by element in the order of the structure's list, and are given only where an element's atoms differ by 0.05 e or more.", "A Bader charge is not an oxidation state: in a salt it's usually smaller, and in an alloy it also counts how the atoms share the space.", "Our own script averages the atoms' charges, and gives any maximum of the density on a bond between two like atoms of a non-metal or metalloid to those atoms.", "Electrons between the atoms, as in an electride, count as an atom's unless the density has a maximum there.", "The values leave out spin–orbit coupling."], "structure": {"cell": {"a": 4.358, "c": 10.697}, "sites": [["La", "2g", 0, 0.5, 0.2614], ["Pt", "1a", 0, 0, 0], ["Pt", "2g", 0, 0.5, 0.6229], ["In", "1b", 0.5, 0.5, 0], ["Ga", "1c", 0.5, 0.5, 0.5], ["Ga", "1d", 0, 0, 0.5], ["Ga", "2g", 0, 0.5, 0.8541]], "relaxed_in": "r²SCAN", "starting_structure": "a calculated one from the Alexandria database"}, "values": {"mean_charges_e": {"La": 1.63, "Pt": -1.44, "In": 0.12, "Ga": 0.24}, "charges_of_unlike_sites_e": {"Pt1": -1.27, "Pt2": -1.53, "Ga1": 0.42, "Ga2": 0.41, "Ga3": 0.05}, "mean_basin_volumes_Å3": {"La": 21.8, "Pt": 25.6, "In": 20.7, "Ga": 15.5}}, "ground_state": {"method": "r²SCAN", "program": "our DFT code", "energy_above_hull_meV_per_atom": 26, "magnetic_order": "none"}, "run_times": {"this_property": ["Our DFT code, r²SCAN single point with Bader charges (10 atoms, 432 k-points): 37 s on 4 vCPUs (AMD EPYC)."]}}